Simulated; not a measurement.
{"formula": "KAu(SO4)2", "space_group": "C2/c", "property": "surface energy and band edges", "of": {"face": "(0 1 0)", "termination": "2 O, with 2 O at 0.65 Å and 2 O at 1.00 Å beneath it as cut"}, "method": {"name": "r²SCAN on a slab, with HSE06 for the band edges that are marked so", "program": "dft", "known_error": "In our tests on ten faces, ionisation energies were on average 0.4 eV off in HSE06 and 0.8 in r²SCAN, and up to 1.1 and 1.7 too low (MgO), and seven faces' affinities 0.3 and 0.4 eV off on average, and up to 0.9 and 1.2; the surface energy is untested."}, "notes": ["The band edges are the crystal's own, and leave out the face's states in the gap.", "The cut breaks 8.6 K–O (2.76 to 3.02 Å) bonds per nm², for the two new faces together.", "The slab is bare and stoichiometric. A learned potential (PET-OMat) chose its cut and starting positions, from which r²SCAN relaxed it, with its middle held. A reconstruction may have been missed.", "The values leave out spin–orbit coupling.", "The remaining notes are on the crystal's structure and ground state.", "In our tests on compounds of Rh, Ir, Pd, Pt or Au with oxygen or a halogen, the gap in r²SCAN was typically 30 to 50% narrower than HSE06's, which may itself be too wide."], "caution": "Some of these results are doubtful; see the notes after them.", "values": {"surface_energy_J_per_m2": 0.11, "ionisation_energy_eV": 7.91, "electron_affinity_eV": 6.0, "ionisation_energy_hse06_eV": 8.87, "electron_affinity_hse06_eV": 5.71, "gap_at_face_eV": 1.75, "filled_surface_states_above_valence_top_eV": 0.16, "tensile_surface_stress_averaged_over_directions_N_per_m": 0.2, "outer_atoms_move_out_from_slab_middle_A": {"O": 0.04}}, "structure": {"cell": {"a": 11.157, "b": 7.267, "c": 9.462, "beta": 118.41}, "sites": [["K", "4e", 0, 0.4759, 0.25], ["Au", "4a", 0, 0, 0], ["S", "8f", 0.199, 0.0174, 0.861], ["O", "8f", 0.1142, 0.112, 0.2171], ["O", "8f", 0.1479, 0.2017, 0.8207], ["O", "8f", 0.1581, 0.4881, 0.5844], ["O", "8f", 0.1731, 0.064, 0.495]], "relaxed_in": "r²SCAN", "starting_structure": "a measured one from the Crystallography Open Database", "slab": {"atoms": 120, "thickness_A": 18.2, "surface_cell": {"a": 9.46, "b": 10.66, "gamma": 112.9}}}, "ground_state": {"method": "r²SCAN", "program": "dft", "energy_above_hull_meV_per_atom": 0, "magnetic_order": "none"}, "notes_on_the_results": {"notes": ["The face is weakly bound and r²SCAN lacks long-range dispersion forces, so its surface energy may be too low."]}, "run_times": {"this_property": ["The learned potential PET-OMat, first guess at the structure, which DFT may not use (24 atoms): 13 s on 4 vCPUs (Intel Xeon).", "The learned potential PET-OMat, screening and relaxations of candidate slabs, 3 runs (at most 128 atoms): from 1.9 min (1 face) to 13 min (15 faces) on 16 vCPUs (AMD EPYC), summing to 19 min.", "r²SCAN relaxation in a fixed cell, 8 runs (cell with vacuum): from 31 s (72 atoms, 6 k-points, 7 steps) to 1.9 min (120 atoms, 6 k-points, 5 steps) on 16 vCPUs, summing to 8.8 min.", "r²SCAN single point, 12 runs (cell with vacuum): from 14 s (48 atoms, 4 k-points) to 86 s (120 atoms, 9 k-points) on 16 vCPUs, summing to 7.5 min.", "r²SCAN single point, 3 runs (24 atoms): from 27 s (42 k-points) to 34 s (60 k-points) on 4 vCPUs (Intel Xeon), summing to 88 s.", "r²SCAN single point with band energies, 4 runs (cell with vacuum): from 83 s (72 atoms, 12 k-points, bands at 17 k-points) to 3.5 min (120 atoms, 9 k-points, bands at 14 k-points) on 16 vCPUs (Intel Xeon), summing to 8.3 min.", "r²SCAN single point with band energies, 2 runs (24 atoms, bands at 1 k-point): 17 s (36 k-points) and 29 s (30 k-points) on 4 vCPUs (Intel Xeon).", "HSE06 single point with band energies (24 atoms, 36 k-points, bands at 3 k-points): 39 s on 16 vCPUs (Intel Xeon).", "HSE06 single point, 4 runs (4 k-points, cell with vacuum): from 1.7 min (48 atoms) to 3.1 min (72 atoms) on 16 vCPUs (Intel Xeon), summing to 8.9 min.", "Together these used 14 vCPU-hours.", "These runs were for 4 cuts of its faces together."]}}